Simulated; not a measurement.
{"formula": "TlZnCrCl6", "space_group": "P312", "property": "refractive index and optical absorption", "method": {"name": "r²SCAN+U+rVV10 by independent particles, moved to HSE06's gap, without excitons, local fields, phonons or spin–orbit coupling", "program": "dft", "known_error": "We have no test on magnets, and in our tests on 54 other crystals with direct gaps over 1.2 eV, it missed the refractive index measured below the gap by 3% on average."}, "notes": ["In a magnet one shift for all transitions is crude, and those within an ion's own shell, which colour many such crystals, are missing. If p, d or f levels of Tl form a band edge, spin–orbit coupling mixes them, which can brighten a weak or forbidden transition, though not one that parity forbids.", "The onsets share the error of HSE06's gap. In our tests on 44 magnetic insulators of 3d metals, HSE06 missed the measured gap, mostly an edge of absorption, by 0.7 eV on average, and was usually too wide.", "The remaining notes are on the crystal's structure and ground state.", "In our tests on five chlorides and bromides, the gap in r²SCAN with a U was up to 1.5 eV too narrow.", "r²SCAN+U+rVV10 can choose the wrong magnetic order, or give one to a crystal that really has none."], "caution": "Some of these results are doubtful; see the notes after them.", "structure": {"cell": {"a": 6.219, "c": 7.047}, "sites": [["Tl", "1a", 0, 0, 0], ["Zn", "1d", "1/3", "2/3", 0.5], ["Cr", "1f", "2/3", "1/3", 0.5], ["Cl", "6l", 0.3719, 0.0109, 0.3067]], "relaxed_in": "r²SCAN+U+rVV10 (U = 1 eV on Cr)", "starting_structure": "a calculated one from the Alexandria database"}, "values": {"refractive_index_at_long_wavelengths": 1.91, "electronic_permittivity": 3.65, "refractive_index_at_589_nm": 1.97, "refractive_index_at_589_nm_by_polarisation": {"across c": 1.96, "along c": 1.99}, "birefringence_at_long_wavelengths": 0.019, "birefringence_at_589_nm": 0.024, "abbe_number": 19, "onset_of_direct_absorption_at_1_per_μm_eV": 3.54, "onset_above_band_gap_eV": 0.19, "onset_of_direct_absorption_at_10_per_μm_eV": 3.65, "direct_absorption_at_589_nm_per_μm": 0, "efficiency_of_an_ideal_solar_cell_0.5_μm_thick_by_direct_absorption_percent": 1.1}, "ground_state": {"method": "r²SCAN+U+rVV10", "program": "dft", "energy_above_hull_meV_per_atom": 42, "magnetic_order": "antiferromagnetic"}, "notes_on_the_results": {"notes": ["Every transition is moved up by 0.90 eV, which makes the least direct gap 3.48 eV, as in HSE06. The band gap in HSE06 is 3.35 eV, and without phonons nothing is absorbed between the two.", "The transition across r²SCAN+U+rVV10's least direct gap is forbidden or nearly so: its Kane energy 2|p|²/m is under 0.01 eV. The first transition at that point whose mean Kane energy is 1 eV or more lies 2.66 eV higher.", "The polarisations' onsets lie close together: their spread, from where one reaches 1 per μm to where all do, is 0.03 eV.", "Up to 10 eV, the mean ε₂, smoothed by 0.1 eV, has peaks of 1.2 at 3.7 eV, 4.1 at 6.5 eV and 4.5 at 7.6 eV.", "The order of its spins splits polarisations that the given structure makes alike, so the spread of the onsets is unsure, and the birefringence may owe something to that order."]}, "run_times": {"this_property": ["HSE06 single point with band energies (18 atoms, 24 k-points, bands at 5 k-points, spin-polarised): 2.1 min on 16 vCPUs (Intel Xeon).", "r²SCAN+U+rVV10 single point with independent-particle optics (18 atoms, 96 k-points, 176 bands, k·p interpolation between the k-points, spin-polarised): 2.4 min on 16 vCPUs (Intel Xeon).", "r²SCAN+U+rVV10 single point with independent-particle optics (18 atoms, 96 k-points, 1 k-point for the optics, 47 empty bands, spin-polarised): 66 s on 16 vCPUs (Intel Xeon).", "Together these used 91 vCPU-minutes."]}}